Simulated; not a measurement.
{"series": "Loss of NEt2 from As(NEt2)Z2 as a radical, in the gas", "what_changes": "the ligand Z, which stays", "about": "These values are gathered from the members' own records, and the series may have further members that aren't given here. A pair of members is compared in the methods that have both. The methods disagree on it if two put it in opposite orders, each by more than any stated margin, and it's otherwise too close to tell if one is within that margin. Signs are counted likewise. A percentage is null where the mean size is within the margin. Agreement between methods doesn't show that they're right.", "quantities": [{"quantity": "the reaction's enthalpy at 298 K, in kJ/mol", "methods_and_checks": ["Single points, in Gaussian bases, on PBE0-D3(BJ) structures, with shared vibrational and spin–orbit terms. CCSD(T) is in a triple-zeta basis, with MP2's correction to quadruple zeta. A member may never have been made. The check that follows covers only the members that are marked as within it. On 36 measured main-group bond enthalpies (nearly all to H, halogens or alkyls, and none of them to Ga or In), ωB97M-V is off by a mean of 10 kJ/mol (3.1%), and passes the marks that were set beforehand."], "members": [{"member": "AsH2(NEt2) (Z = H)", "ωB97M-V": 214.1, "PBE0-D3(BJ)": 208.4, "r²SCAN-D4": 192.6, "ωB97M(2)": 226.9, "CCSD(T)": 221.5}, {"member": "AsMe2(NEt2) (Z = Me)", "ωB97M-V": 230.1, "PBE0-D3(BJ)": 220.7, "r²SCAN-D4": 205.4, "ωB97M(2)": 242.9, "CCSD(T)": 238.3}, {"member": "AsCl2(NEt2) (Z = Cl)", "ωB97M-V": 243.6, "PBE0-D3(BJ)": 236.7, "r²SCAN-D4": 223.6, "ωB97M(2)": 257.8, "CCSD(T)": 252.8}, {"member": "As(NEt2)3 (Z = NEt2, diethylamido)", "ωB97M-V": 230.5, "PBE0-D3(BJ)": 217.0, "r²SCAN-D4": 200.7, "ωB97M(2)": 239.3, "CCSD(T)": 237.5}], "agreement": {"margin": 4.0, "all methods": {"on_each_member's_sign": {"agree": 4, "disagree": 0}, "on_each_pair's_order": {"agree": 5, "disagree": 0, "too_close_to_tell": 1}}, "PBE0-D3(BJ) against ωB97M-V": {"on_each_member's_sign": {"agree": 4, "disagree": 0}, "on_each_pair's_order": {"agree": 5, "disagree": 0, "too_close_to_tell": 1}, "mean_difference": -8.88, "mean_absolute_difference_as_percent_of_the_mean_size": 3.9, "mean_absolute_difference_in_changes_between_members_as_percent_of_their_mean_size": 29.1}, "r²SCAN-D4 against ωB97M-V": {"on_each_member's_sign": {"agree": 4, "disagree": 0}, "on_each_pair's_order": {"agree": 5, "disagree": 0, "too_close_to_tell": 1}, "mean_difference": -24.0, "mean_absolute_difference_as_percent_of_the_mean_size": 10.5, "mean_absolute_difference_in_changes_between_members_as_percent_of_their_mean_size": 36.7}, "ωB97M(2) against ωB97M-V": {"on_each_member's_sign": {"agree": 4, "disagree": 0}, "on_each_pair's_order": {"agree": 5, "disagree": 0, "too_close_to_tell": 1}, "mean_difference": 12.2, "mean_absolute_difference_as_percent_of_the_mean_size": 5.3, "mean_absolute_difference_in_changes_between_members_as_percent_of_their_mean_size": 18.2}, "CCSD(T) against ωB97M-V": {"on_each_member's_sign": {"agree": 4, "disagree": 0}, "on_each_pair's_order": {"agree": 5, "disagree": 0, "too_close_to_tell": 1}, "mean_difference": 7.95, "mean_absolute_difference_as_percent_of_the_mean_size": 3.5, "mean_absolute_difference_in_changes_between_members_as_percent_of_their_mean_size": 8.3}}}, {"quantity": "the length of the bond that breaks, in Å", "methods_and_checks": ["Relaxed in PBE0-D3(BJ), in the DFT code. On 33 measured gas-phase bond lengths, PBE0-D3(BJ) is off by a mean of 0.009 Å (0.5%), and passes the marks that were set beforehand."], "members": [{"member": "AsH2(NEt2) (Z = H)", "PBE0-D3(BJ)": 1.851}, {"member": "AsMe2(NEt2) (Z = Me)", "PBE0-D3(BJ)": 1.855}, {"member": "AsCl2(NEt2) (Z = Cl)", "PBE0-D3(BJ)": 1.796}, {"member": "As(NEt2)3 (Z = NEt2, diethylamido)", "PBE0-D3(BJ)": 1.868}]}]}